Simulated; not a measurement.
{"formula": "CaMg7", "space_group": "Fm-3m", "property": "orbital make-up of the electronic states", "method": {"name": "r²SCAN, with Löwdin's projections of the states", "program": "our DFT code", "known_error": "In our tests on 61 crystals, our DFT code and VASP agreed within 0.05 eV on a centre and 1 point on a share nine times in ten, but another choice of orbitals often changes a share by 10 to 60% of itself, and typically moves a centre by 0.1 eV, or by 0.3 for an early metal's d and 0.7 for a metal's p."}, "notes": ["Our DFT code projects the states on free atoms' orbitals, made orthogonal by Löwdin's method, and our own script averages over energy, so counts and shares are approximate.", "Densities of states are of both spins, and are converged to about 5%, except beside narrow peaks and in dips. Those at the Fermi level are averaged over about 0.1 eV, so beside a steep edge they take in its tail.", "The empty d shell of Ca is projected on for the shares, and not for the counts.", "The d shell of Ca is wide enough to take in part of the neighbours' states, so its weight at the Fermi level can be too high."], "caution": "Some of these results are doubtful; see the notes after them.", "structure": {"cell": {"a": 9.297}, "sites": [["Ca", "4a", 0, 0, 0], ["Mg", "4b", 0.5, 0.5, 0.5], ["Mg", "24d", 0, 0.25, 0.25]], "relaxed_in": "r²SCAN", "starting_structure": "a calculated one from the Alexandria database"}, "values": {"states_at_the_fermi_level_per_eV_per_atom": 0.55, "mean_states_per_eV_per_atom_in_ranges_from_the_fermi_level": {"−1.5 to 0 eV": 0.47, "−0.3 to 0 eV": 0.54, "0 to 0.3 eV": 0.58, "0 to 1.5 eV": 0.51}, "shares_at_the_fermi_level_percent": {"Ca 3d": 24, "the rest": 76}, "states_at_the_fermi_level_per_eV_per_atom_of_its_element": {"Ca 3d": 1.07}}, "ground_state": {"method": "r²SCAN", "program": "our DFT code", "energy_above_hull_meV_per_atom": 92, "magnetic_order": "none"}, "notes_on_the_results": {"notes": ["This analysis names no shell of its elements.", "Within 1.5 eV of the Fermi level the density of states, per eV and atom and averaged over about 0.1 eV, is highest (0.66) at +0.45 eV. Within 1.5 eV of the Fermi level it is lowest (0.28) at the lower end of that range.", "The rest of the states lies in shells that aren't named, such as most elements' outer s, or in no orbital, as between the atoms. At the Fermi level it is so large that the named shells are a poor description. Most metals' empty p shells aren't projected on, so their neighbours' counts and shares take in part of that weight.", "The remaining notes are on the crystal's structure and ground state.", "Another structure of this formula, one from the Materials Project in space group P-6m2, lies 26 meV per atom below the crystal."]}, "run_times": {"this_property": ["Our DFT code, r²SCAN single point with density of states (8 atoms, 7×7×7 k-mesh, 12×12×12 k-mesh for the density of states): 22 s on 4 vCPUs (Intel Xeon)."]}}